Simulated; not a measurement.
{"material": "amorphous Si₁O₁.₄₅N₀.₃₆ on SiGe", "family": "amorphous insulators on silicon, germanium and other cubic channels", "design": {"channel": "SiGe", "host": "Si", "guest": "Si", "share": 0.3, "nitrogen": 0.2}, "what": "band alignment of amorphous Si₁O₁.₄₅N₀.₃₆ and SiGe(001), as the mean of 10 stacks", "method": "A stack is periodic, with two abrupt interfaces on SiGe(001), and has no native oxide, interlayer, hydrogen or fixed charge. The insulator has just enough extra anions to take the electrons of the faces' cut bonds. The channel is an unstrained, ordered cell of eight atoms, and not a random alloy. The insulator was melted and quenched between the faces by the learned potential PET-MAD, with every mass set to 25 u, under restraints that keep the channel whole, its back bonds free of anions, the anions apart and the film unpolarised. Then r²SCAN relaxed it for up to about eight steps at one k-point, with the channel's inner planes held, and lined up the two sides by the potentials at their atoms. The insulator's edges are medians over 6 cells of the glass alone, which PET-MAD quenched and r²SCAN relaxed. They are from PBE0 with 1/ε∞ of exact exchange, in one snapshot of PET-MAD's zero-point and 300 K vibrations. The channel's edges are HSE06's at r²SCAN's lattice, with the valence edge raised as spin–orbit coupling raises r²SCAN's. The code is our DFT code, but for the channel's lattice and spin–orbit shift and the glass's ε∞, which are VASP's. The optical permittivity is from r²SCAN in VASP.", "check_against_measurements": {"summary": "This method failed its check, against internal photoemission from one group on 12 channels and photoemission from seven groups on silicon. Between channels, a change in the insulator's conduction edge over the channel's valence edge was 0.68 eV off (root mean square), where 0.5 was allowed and predicting no change gives 0.70. A change of insulator was 0.69 eV off for electrons, against 0.64, and 0.87 for holes, against 0.92. Without silica, both were about twice as far off as predicting no change. Against internal photoemission, the conduction edges of insulators other than silica lay 0.5 eV too low on silicon, on average, and 0.5 eV too high on germanium. Barriers for holes were 0.7 eV too high on average, and Al₂O₃'s and HfO₂'s on silicon 0.9 to 2.3 eV too high. Nine of the alloy channels weren't compared, SiGe among them. The channel's gap, which the barrier for electrons subtracts, is unchecked, as are the density, the permittivity and the bonds.", "properties": {}}, "caveats": ["The potential feels no long-range field, and it sets where the ions near the interface end up, and so the interface's dipole. Melting eight pairs again in r²SCAN moved their mean barriers by up to 0.7 eV, and the standard errors leave that out.", "A stack has a gap if r²SCAN gives it over 0.3 eV at its one k-point. The others are averaged in, and the mean is unsound if they are the majority.", "By our own rule, a cell is partly crystallised if its cations' strongest Bragg peak is over half a perfect crystal's. Glassy ones have 0.15 to 0.4 of it, and some lie between.", "The hybrid's gaps of these glasses can miss those of real films by about 2 eV either way. Silica's is 9.9 eV against a measured 8.9 (Afanas'ev and Stesmans, 2000)."], "percent_of_stacks_with_a_gap": 40.0, "channel_gap_ev": 0.881, "values": {"electron_barrier_ev": null, "hole_barrier_ev": null, "insulator_gap_ev": 7.398, "density_g_cm3": 2.407, "optical_permittivity": 2.474}, "standard_errors_of_sampling": {"electron_barrier_ev": 0.203, "hole_barrier_ev": 0.187, "insulator_gap_ev": 0.195, "density_g_cm3": 0.061, "optical_permittivity": 0.042}, "standard_deviation_between_stacks_ev": 0.504, "with_the_glass_edges_from": {"r2scan": {"electron_barrier_ev": null, "hole_barrier_ev": null}, "hse06": {"electron_barrier_ev": null, "hole_barrier_ev": null}, "dielectric_dependent_pbe0_at_rest": {"electron_barrier_ev": null, "hole_barrier_ev": null}}, "partly_crystallised_but_counted_with_the_rest": {"stacks": "0 of 10", "cells_of_the_glass": "0 of 6"}, "definitions": "The barrier for holes is the channel's valence edge less the insulator's, and that for electrons is the insulator's conduction edge less the channel's. By our own rule, the glass's valence edge passes over one filled level for every 20 anions, which in oxides usually puts it 0.2 to 0.7 eV under the highest, and with nitrogen can put it further. Its conduction edge passes over up to as many empty levels that are spread over fewer than ten atoms.", "notes_on_the_results": {"why_null": "Most of this design's stacks have no gap, so charge can cross their interfaces and pin the line-up. The mean barriers are left null, as are those of each stack with no gap."}, "run_times": ["r²SCAN and HSE06 on the channel's crystal in our DFT code (8 atoms): 40 s on 16 vCPUs (AMD EPYC).", "melt, quench and vibrations of the glass with PET-MAD, 6 runs (121 atoms): 1,526 to 1,768 s each on 4 vCPUs (Intel Xeon).", "r²SCAN relaxation of the glass in our DFT code, 6 runs (121 atoms): 119 to 493 s each on 16 vCPUs (AMD EPYC, Intel Xeon).", "levels of the glass in our DFT code, once with HSE06 and twice with dielectric-dependent PBE0, 6 runs (121 atoms): 172 to 542 s each on 16 vCPUs (AMD EPYC, Intel Xeon).", "melt and quench of the insulator on the channel with PET-MAD, 10 runs (241 atoms): 733 to 1,378 s each on 16 vCPUs (AMD EPYC, Intel Xeon).", "r²SCAN relaxation of the stack in our DFT code, 10 runs (241 atoms): 123 to 526 s each on 16 vCPUs (AMD EPYC, Intel Xeon)."]}